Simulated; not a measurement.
{"formula": "Na2TlInS4", "space_group": "P2/m", "property": "electric field gradients and quadrupole couplings", "method": {"name": "r²SCAN", "program": "dft", "known_error": "In our tests on 74 crystals, 83 quadrupole couplings of various elements lay typically 10% from the measured ones, and within 25% four times in five, though small ones can be far off."}, "notes": ["The gradients are for atoms at rest. Vzz is the tensor's principal value of largest size. A coupling is the size of eQVzz/h, for the isotope's tabulated quadrupole moment Q (Stone, IAEA, INDC(NDS)-0833, 2021). A site's number counts its element's sites in the structure's order.", "Spin–orbit coupling is left out, which can move the gradients at and beside Tl and In. In our tests it moved some heavy elements' by next to nothing, and Bi's in Bi₂Se₃ by over half.", "We haven't compared a gradient at Tl with measurement, so the known error doesn't cover it."], "caution": "The crystal's structure or ground state is in some doubt; see the notes after the results.", "structure": {"cell": {"a": 6.715, "b": 3.869, "c": 7.025, "beta": 108.6}, "sites": [["Na", "1a", 0, 0, 0], ["Na", "1e", 0.5, 0.5, 0], ["Tl", "1f", 0, 0.5, 0.5], ["In", "1g", 0.5, 0, 0.5], ["S", "2m", 0.2487, 0, 0.7246], ["S", "2n", 0.2662, 0.5, 0.2771]], "relaxed_in": "r²SCAN", "starting_structure": "a calculated one from the Alexandria database"}, "values": {"sites": {"Na1": {"Vzz_1e21_V_per_m2": -0.164, "asymmetry": 0.16, "isotope": "23Na", "quadrupole_coupling_size_MHz": 0.412, "highest_NQR_line_MHz": 0.207}, "Na2": {"Vzz_1e21_V_per_m2": -0.24, "asymmetry": 0.07, "isotope": "23Na", "quadrupole_coupling_size_MHz": 0.594, "highest_NQR_line_MHz": 0.297}, "Tl": {"Vzz_1e21_V_per_m2": 2.89, "asymmetry": 0.12}, "In": {"Vzz_1e21_V_per_m2": 1.12, "asymmetry": 0.01, "Vzz_axis": "at 73° to its shortest bond (to S)", "isotope": "115In", "quadrupole_coupling_size_MHz": 20.9, "highest_NQR_line_MHz": 3.49}, "S1": {"Vzz_1e21_V_per_m2": -2.64, "asymmetry": 0.13, "isotope": "33S", "quadrupole_coupling_size_MHz": 4.43, "highest_NQR_line_MHz": 2.22}, "S2": {"Vzz_1e21_V_per_m2": -2.69, "asymmetry": 0.25, "isotope": "33S", "quadrupole_coupling_size_MHz": 4.52, "highest_NQR_line_MHz": 2.28}}}, "ground_state": {"method": "r²SCAN", "program": "dft", "energy_above_hull_meV_per_atom": 6, "magnetic_order": "none"}, "notes_on_the_results": {"notes": ["By Löwdin's projections, In's p orbital along the axis of Vzz holds 0.53 electrons, and the two across it 0.51 each on average. These counts move charge from anions to cations, so they compare only between sites with like neighbours, and to about 0.03 electron. In our tests an imbalance of under 0.2 electron followed the gradient poorly.", "The remaining notes are on the crystal's structure and ground state.", "Without spin–orbit coupling, a narrow gap in r²SCAN of a compound of Sb, Te, Hg or Tl can be too wide as well as too narrow."]}, "run_times": {"this_property": ["r²SCAN single point with electric field gradients (8 atoms, 240 k-points): 21 s on 4 vCPUs (Intel Xeon).", "r²SCAN single point (8 atoms, 240 k-points): 18 s on 4 vCPUs (Intel Xeon).", "Together these used 2.6 vCPU-minutes."]}}